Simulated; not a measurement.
{"molecule": "Co(SiCl3)", "what": "The cross section and rate for the ionisation of (trichlorosilyl)cobalt by electrons, with its polarisability, in the gas", "formula": "Cl3CoSi", "ligands": {"SiCl3": "trichlorosilyl"}, "about": "Each species is calculated as one molecule in vacuum, in its lowest form found. Molecules are chosen to fill series, and some have never been made.", "series": ["The ions of CoX, in the gas", "The ions of Co(SiCl3)(CO)ₙ, in the gas"], "method": {"structure": "The lowest form found of the neutral, a triplet, from starts that the learned potential OrbMol-v2 proposed. It was relaxed in ωB97X-D3(BJ), in PySCF.", "cross_section": "The binary-encounter-Bethe (BEB) model of Kim and Rudd (Phys. Rev. A 50, 3954), a formula with no fitted constant, on the binding and kinetic energies of Hartree–Fock orbitals from PySCF 2.15.1. Those are in def2-TZVP. The level with the largest share (50%) of the orbital that ωB97X-D3(BJ)'s ion lacks is moved to ωB97M-V's vertical ionisation energy, as is any that lies above that, and the others keep Hartree–Fock's energies, which are often too deep. The rates depend strongly on those levels, so they're rougher than the peak. It's the total over all the ions that a collision gives, but leaves out excitation followed by autoionisation. Orbitals of like energies are listed together. Atoms beyond Ne have that basis uncontracted, and SBKJC core potentials, after Huo and Kim (Chem. Phys. Lett. 319, 576). Ionisation from those cores is left out.", "on_G₀W₀'s_levels": "The same sum, on ωB97X-D3(BJ)'s orbitals in that basis, with their binding energies from PySCF's G₀W₀ (density-fitted, by analytic continuation), and with no level moved. Each estimates a band of the photoelectron spectrum, without spin–orbit coupling, though beyond about 20 eV a real band often breaks up into satellites. Levels that DFT puts deeper than 40 eV only keep DFT's energies, and are marked so. A level's make-up is Löwdin's, in the free atoms' orbitals. Each spin has levels of its own, which only roughly stand for the ion's multiplets.", "dipole_and_polarisability": "ωB97M-V without its VV10 term, in PySCF, with all electrons in x2c-TZVPPall and diffuse functions. The polarisability is the electronic part alone, from the dipole in small static fields."}, "checks_against_measurements": ["On 1 measured peak cross section of a transition metal's compound, BEB on Hartree–Fock's levels is off by 0.30 Å² (2.0%), but that is too few to judge. BEB on G₀W₀'s levels is off by 9.7%.", "The rates, and the cross sections away from the peak, aren't checked.", "On 23 measured first photoelectron bands of transition metals' compounds (mostly closed shells), G₀W₀ is off by a mean of 0.25 eV (2.6%) and at most 0.7 eV, which passes the limit of 5% that was set beforehand. Their deeper levels aren't checked.", "On 16 measured polarisabilities (of hydrides, halides, three metallocenes and OsO4), ωB97M-V is off by a mean of 0.31 Å³ (3.6%), which passes the limit of 6% that was set beforehand, as do its trends. It had no case like this one, so this counts as unchecked."], "vertical_ionisation_energy_eV": {"ωB97M-V": 8.54, "PBE0-D3(BJ)": 8.38, "r²SCAN-D4": 8.39, "B2GP-PLYP-D3(BJ)": 8.77, "CCSD(T)": 8.48}, "Hartree–Fock_orbitals_[binding_eV,kinetic_eV,electrons]": [[9.0, 24.2, 1], [9.6, 22.6, 1], [11.4, 172.3, 2], [11.6, 24.8, 2], [11.7, 195.9, 1, "moved to the ionisation energy"], [11.9, 25.8, 2], [12.0, 38.3, 2], [12.7, 26.9, 3], [12.8, 24.3, 1], [13.6, 95.7, 1], [13.6, 126.7, 1], [13.6, 191.4, 2], [13.9, 18.5, 1], [14.6, 23.0, 2], [14.6, 37.4, 2], [15.0, 169.2, 1], [15.0, 208.5, 1], [18.1, 21.9, 1], [18.2, 16.5, 1], [29.0, 14.8, 4], [30.1, 12.4, 2], [75.4, 113.1, 3], [81.9, 114.4, 3], [118.8, 59.7, 1], [124.3, 60.2, 1]], "BEB_cross_section_Å²": {"10 eV": 0.164, "12 eV": 0.66, "15 eV": 2.67, "20 eV": 6.48, "30 eV": 11.3, "50 eV": 15.1, "70 eV": 15.8, "100 eV": 15.4, "200 eV": 12.4, "500 eV": 7.45, "1000 eV": 4.59}, "its_peak": {"eV": 72, "Å²": 15.8}, "BEB_rate_coefficient_for_Maxwellian_electrons_m³_per_s": {"kT = 2 eV": {"value": 4.5e-16, "with_the_methods'_highest_and_lowest_ionisation_energies": [4.5e-16, 4.6e-16]}, "kT = 3 eV": {"value": 3.6e-15, "with_the_methods'_highest_and_lowest_ionisation_energies": [3.6e-15, 3.6e-15]}, "kT = 5 eV": {"value": 2.3e-14, "with_the_methods'_highest_and_lowest_ionisation_energies": [2.3e-14, 2.3e-14]}, "kT = 10 eV": {"value": 1.2e-13, "with_the_methods'_highest_and_lowest_ionisation_energies": [1.2e-13, 1.2e-13]}}, "on_G₀W₀'s_levels": {"G₀W₀_levels_[binding_eV,kinetic_eV,electrons,make-up]": [[8.7, 194.2, 2, "97% Co 3d"], [8.8, 164.6, 1, "81% Co 3d"], [9.1, 36.5, 1, "33% Co 4s, 32% Cl 3p"], [9.4, 51.3, 1, "41% Cl 3p"], [10.1, 191.1, 3, "92% Co 3d"], [11.0, 25.2, 2, "100% Cl 3p"], [11.0, 201.2, 1, "95% Co 3d"], [11.1, 167.4, 1, "79% Co 3d"], [11.3, 26.1, 2, "97% Cl 3p"], [11.3, 38.9, 2, "90% Cl 3p"], [12.0, 23.7, 3, "98% Cl 3p"], [12.0, 31.4, 1, "93% Cl 3p"], [13.1, 18.7, 1, "66% Cl 3p, 26% Si 3p"], [13.1, 31.1, 1, "59% Cl 3p, 25% Si 3p"], [13.8, 22.5, 4, "78% Cl 3p"], [16.8, 17.4, 2, "50% Cl 3p, 30% Si 3s"], [24.5, 15.0, 4, "87% Cl 3s"], [25.5, 12.3, 2, "75% Cl 3s"], [66.4, 113.2, 3, "100% Co 3p", "DFT's"], [69.2, 114.2, 3, "100% Co 3p", "DFT's"], [104.5, 59.6, 1, "99% Co 3s", "DFT's"], [107.1, 60.0, 1, "99% Co 3s", "DFT's"]], "BEB_cross_section_Å²": {"10 eV": 0.19, "12 eV": 0.98, "15 eV": 3.64, "20 eV": 7.96, "30 eV": 13.4, "50 eV": 17.6, "70 eV": 18.3, "100 eV": 17.7, "200 eV": 14.1, "500 eV": 8.5, "1000 eV": 5.24}, "its_peak": {"eV": 70, "Å²": 18.3}, "BEB_rate_coefficient_for_Maxwellian_electrons_m³_per_s": {"kT = 2 eV": 6e-16, "kT = 3 eV": 4.7e-15, "kT = 5 eV": 2.9e-14, "kT = 10 eV": 1.4e-13}, "agreement": "Its first level, at 8.71 eV, is 2% above ωB97M-V's vertical ionisation energy. Its peak is 15% above that on Hartree–Fock's levels, and its rate at kT = 3 eV is 30% above theirs."}, "in_ωB97M-V": {"dipole_moment_D": 6.21, "mean_polarisability_Å³": 15.1}, "atoms_in_ωB97X-D3(BJ)_Å": "Co 0.000 0.000 0.000; Cl -0.161 3.251 -1.641; Si -0.984 1.356 -1.541; Cl -0.890 0.635 -3.479; Cl -2.999 1.671 -1.193", "run_times": ["ωB97X-D3(BJ) relaxations of a neutral species, with its vibrations, and its single points in four functionals and with spin–orbit coupling, and its ions at that structure, its Hartree–Fock orbitals and its dipole in small fields, in PySCF (5 atoms): 2,253 s on 4 vCPUs (AMD EPYC).", "ωB97X-D3(BJ) single points of a neutral and its cation, with the neutral's Hartree–Fock orbitals and G0W0 levels, in PySCF (5 atoms): 194 s on 4 vCPUs (AMD EPYC)."]}